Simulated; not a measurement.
{"formula": "RuO4", "space_group": "C2/c", "property": "refractive index and optical absorption", "method": {"name": "r²SCAN+rVV10 by independent particles, moved to HSE06's gap, without excitons, local fields, phonons or spin–orbit coupling", "program": "dft", "known_error": "In our tests on three crystals of molecules or rare-gas atoms the refractive index was 6 to 9% too high, partly because their relaxed cells are denser than the measured ones."}, "notes": ["The onsets rest on HSE06's gap, which is too narrow in such crystals, and leave out excitons, which lower a real edge and so take back much of that error, or reverse it. In our two tests, that gap lay 0.3 and 0.4 eV above the measured edge of absorption.", "Coordinates of k are in the reciprocal axes of the conventional cell.", "The remaining notes are on the crystal's structure and ground state.", "In a crystal of molecules, the gap in r²SCAN+rVV10 was typically 35 to 45% narrower than by G₀W₀ in our tests."], "values": {"refractive_index_at_long_wavelengths": 2.33, "electronic_permittivity": 5.44, "refractive_index_at_589_nm": 2.49, "refractive_index_at_589_nm_by_polarisation": {"perpendicular to the bc plane": 2.48, "along b": 2.49, "along c": 2.5}, "birefringence_at_long_wavelengths": 0.014, "birefringence_at_589_nm": 0.02, "abbe_number": 11, "onset_of_direct_absorption_at_1_per_μm_eV": 3.63, "onset_above_band_gap_eV": 0.09, "onset_of_direct_absorption_at_10_per_μm_eV": 3.71, "direct_absorption_at_589_nm_per_μm": 0, "efficiency_of_an_ideal_solar_cell_0.5_μm_thick_by_direct_absorption_percent": 0.8}, "structure": {"cell": {"a": 9.106, "b": 4.285, "c": 8.239, "beta": 116.62}, "sites": [["Ru", "4e", 0, 0.2444, 0.25], ["O", "8f", 0.1188, 0.0171, 0.4272], ["O", "8f", 0.1197, 0.4715, 0.1918]], "relaxed_in": "r²SCAN+rVV10", "starting_structure": "a calculated one from the Materials Project"}, "ground_state": {"method": "r²SCAN+rVV10", "program": "dft", "energy_above_hull_meV_per_atom": 89, "magnetic_order": "none"}, "notes_on_the_results": {"notes": ["Every transition is moved up by 0.93 eV, which makes the least direct gap 3.62 eV, as in HSE06. The band gap in HSE06 is 3.54 eV, and without phonons nothing is absorbed between the two.", "The transition across r²SCAN+rVV10's least direct gap, at the zone-boundary point k = (1, 0, 0), is forbidden or nearly so: its Kane energy 2|p|²/m is under 0.01 eV. The first transition at that point whose mean Kane energy is 1 eV or more lies 0.07 eV higher. But absorption is strong just above that gap, so the transition across the least direct gap doesn't describe the edge.", "Some polarisation reaches 1 per μm at 3.62 eV, and at 3.77 eV all of them do, a spread of 0.14 eV.", "Up to 11 eV, the mean ε₂, smoothed, has peaks of 15 at 4.3 eV, 7.9 at 6.7 eV and 11 at 8.6 eV."]}, "run_times": {"this_property": ["HSE06 single point with band energies (10 atoms, 64 k-points, bands at 1 k-point): 94 s on 16 vCPUs (Intel Xeon).", "r²SCAN+rVV10 single point with independent-particle optics, 2 runs (10 atoms, 120 k-points): 23 s (1 k-point for the optics, 27 empty bands) and 3.4 min (42 empty bands) on 4 vCPUs (AMD EPYC).", "Together these used 40 vCPU-minutes."]}}